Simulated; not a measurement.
{"formula": "SrRuO4", "space_group": "I4_1/a", "property": "lattice thermal conductivity", "of": {"temperature_K": 300}, "method": {"name": "the phonons' Boltzmann equation with three-phonon, four-phonon and isotope scattering but none by spins, and wave-like tunnelling between branches, on forces from r²SCAN", "program": "Our DFT code, phono3py 4.13 and FourPhonon 1.3, with our own scripts for the force constants", "known_error": "In our test of r²SCAN near 300 K on 7 crystals with such strongly damped phonons, it was typically a factor of 1.4 from the measured value, and mostly too low. None of those was a metal or a magnet, or held hydrogen."}, "notes": ["The crystal is taken as perfectly ordered, and any mixing of its elements on one kind of site, as in a solid solution, would usually lower the conductivity, and greatly if their masses differ widely.", "The conductivity is a mean over directions, for the perfect lattice as it is at 0 K, whether or not that survives to this temperature.", "The force constants were fitted to the forces in 58 randomly displaced supercells, with Born charges found by perturbation theory in our DFT code with PBEsol+U, on the crystal as relaxed in that, with a U of 3.5 eV on Ru.", "The strongest bonds set the cubic forces' share, which says little of a loosely held atom.", "The carriers' medians are weighted by the heat that each mode carries, and that of the free path needn't be the product of the other two. These medians follow whichever modes still carry the heat, so more scattering can raise them.", "Branches are counted from the lowest at each wavevector.", "The phonons' mesh has 810 wavevectors, and a listed mode's share of the heat is that of all its equivalent wavevectors together. The modes nearest Γ also stand for the longer waves that the mesh misses, so their shares, and those of the lowest frequencies, depend on the mesh.", "Tunnelling between branches is in the conductivity, and is left out of the shares of the heat and of the medians.", "The grains' walls are taken to scatter every phonon. The values by axis within one grain have the bulk crystal's tunnelling.", "The heat capacity and the diffusivity too are the vibrations' alone.", "Wavevectors q are in the reciprocal axes of the conventional cell.", "The remaining notes are on the crystal's structure and ground state.", "r²SCAN can choose the wrong magnetic order, or give one to a crystal that really has none."], "caution": "Some of these results are doubtful; see the notes after them.", "values": {"conductivity_W_per_m_K": 1.8, "conductivity_by_axis_W_per_m_K": {"a": 1.9, "b": 1.9, "c": 1.6}, "isotopically_pure_conductivity_W_per_m_K": 1.8, "conductivity_in_100_nm_grains_W_per_m_K": 1.6, "conductivity_by_axis_within_one_100_nm_grain_W_per_m_K": {"a": 1.6, "b": 1.6, "c": 1.5}, "frequency_below_which_heat_is_carried_in_100_nm_grains_cm-1": {"50%": 65, "90%": 236}, "percent_of_heat_by_the_lowest_three_branches_in_100_nm_grains": 58, "lattice_thermal_diffusivity_mm2_per_s": 0.8, "isochoric_heat_capacity_MJ_per_m3_K": 2.25, "heat_carriers": {"median_free_path_nm": 6.6, "median_speed_km_per_s": 2.2, "median_lifetime_ps": 2.8, "percent_of_heat_capacity_that_carries_half_the_heat": 1.4}, "frequency_below_which_heat_is_carried_cm-1": {"50%": 54, "90%": 212}, "percent_of_heat_by_frequency_cm-1": {"0 to 50": 47, "50 to 100": 24, "100 to 150": 13, "150 to 200": 5, "200 to 250": 3, "250 to 300": 2, "300 to 350": 2, "over 350": 3}, "percent_of_heat_by_branch": {"1": 18, "2": 25, "3": 21, "4": 3, "5": 3, "6": 3, "7 to 36": 27}, "modes_that_carry_the_most_heat": [{"branch": 2, "at": "q = (1/9, 0, 0)", "equivalent_wavevectors": 4, "frequency_cm-1": 19, "speed_km_per_s": 3.8, "lifetime_ps": 22, "percent_of_heat": 5.6}, {"branch": 3, "at": "q = (1/9, 0, 0)", "equivalent_wavevectors": 4, "frequency_cm-1": 34, "speed_km_per_s": 5.1, "lifetime_ps": 12, "percent_of_heat": 5.1}, {"branch": 3, "at": "q = (1/9, 0, 1/5)", "equivalent_wavevectors": 8, "frequency_cm-1": 41, "speed_km_per_s": 4.6, "lifetime_ps": 5.7, "percent_of_heat": 3.2}, {"branch": 2, "at": "q = (1/9, 0, 1/5)", "equivalent_wavevectors": 8, "frequency_cm-1": 25, "speed_km_per_s": 2.9, "lifetime_ps": 14, "percent_of_heat": 3.0}, {"branch": 3, "at": "q = (0, 0, 1/5)", "equivalent_wavevectors": 2, "frequency_cm-1": 25, "speed_km_per_s": 4.5, "lifetime_ps": 19, "percent_of_heat": 2.3}, {"branch": 1, "at": "q = (1/9, 0, 1/5)", "equivalent_wavevectors": 8, "frequency_cm-1": 19, "speed_km_per_s": 2.2, "lifetime_ps": 17, "percent_of_heat": 2.3}, {"branch": 1, "at": "q = (1/9, 1/9, 0)", "equivalent_wavevectors": 4, "frequency_cm-1": 20, "speed_km_per_s": 3.1, "lifetime_ps": 13, "percent_of_heat": 1.8}, {"branch": 2, "at": "q = (1/9, 1/9, 1/5)", "equivalent_wavevectors": 8, "frequency_cm-1": 28, "speed_km_per_s": 2.7, "lifetime_ps": 9.9, "percent_of_heat": 1.7}], "heat_capacity_weighted_anharmonic_linewidth_percent_of_frequency": 4.5, "cubic_forces_at_classical_thermal_displacements_percent_of_harmonic": 18, "four_phonon_percent_of_heat_carrying_phonons_scattering": 11, "tunnelling_percent_of_conductivity": 22}, "structure": {"origin_choice": 2, "cell": {"a": 5.379, "c": 12.095}, "sites": [["Sr", "4a", 0, 0.25, 0.125], ["Ru", "4b", 0, 0.25, 0.625], ["O", "16f", 0.1367, 0.0101, 0.7052]], "relaxed_in": "r²SCAN", "starting_structure": "a calculated one from the Open Quantum Materials Database"}, "ground_state": {"method": "r²SCAN", "program": "our DFT code", "energy_above_hull_meV_per_atom": 0, "magnetic_order": "antiferromagnetic"}, "notes_on_the_results": {"notes": ["The forces are those of the antiferromagnetic state that was calculated, at 0 K. Its spins then have less symmetry than the crystal, so the fit averages the force constants over their domains, and misses the harmonic forces by 2.1%. Heat that the spins carry is left out, and so is their scattering of phonons. That scattering would lower the lattice's part, above all where the spins are disordered. In our test at 300 K, MnF₂, MnO and MnTe, and NiO and Fe₂O₃ with a U, came out at 0.7 to 1.4 times their measured conductivities, but Cr₂O₃ at 3.4 times.", "The conductivity would be 15% higher without four-phonon scattering, and 1% lower in the relaxation-time approximation.", "Our own correction for the longest sound waves, which phono3py's mesh samples poorly, gives 10% of the conductivity.", "Tunnelling isn't calculated again for the mean values without four-phonon scattering, with one isotope of each element and in grains, but is held at 0.40 W/(m K).", "By the fitted force constants, the lowest optical mode at Γ is 77 cm⁻¹, moving the atoms mostly along c, with 69% of its kinetic energy on Ru, 19% on O and 13% on Sr; and the lowest mode of the waves that double the cell, at the zone-boundary point q = (0, 0, 1), is 50 cm⁻¹, moving the atoms mostly perpendicular to c, with 42% of its kinetic energy on Ru, 29% on O and 29% on Sr.", "At 300 K its phonons are strongly damped. Heat then also shifts their frequencies, which is left out, and can change the value by a third or more.", "A separate calculation of its harmonic spectrum, by frozen waves, found no imaginary mode at its own wavevectors.", "The remaining notes are on the crystal's structure and ground state.", "An estimate puts this formula's other structure higher. It rests on a stored DFT result in VASP's r²SCAN, shifted by a fit to the scale of our DFT code's r²SCAN. Only the shift depends on a structure that a learned potential relaxed.", "Without a U, the gap in r²SCAN of a compound with moments on an open d shell can be several times too narrow.", "The ground state leaves out spin–orbit coupling, which is strong on Ru, and can change or remove the moments, and with them the order and any gap."]}, "run_times": {"this_property": ["Drawing of randomly displaced supercells: 3 s on 4 vCPUs (AMD EPYC).", "Our DFT code, r²SCAN single point, 62 runs (spin-polarised): from 27 s (72 atoms, 2×2×2 k-mesh) to 2.5 min (120 atoms, 16 k-points) on 16 vCPUs (AMD EPYC), summing to 65 min.", "Our DFT code, PBEsol+U single point, 6 runs (24 atoms, spin-polarised): from 7 s (36 k-points) to 38 s (192 k-points) on 16 vCPUs, summing to 1.7 min.", "Our DFT code, PBEsol+U single point, 2 runs (24 atoms, 3×3×3 k-mesh, spin-polarised, light settings): 10 to 15 s each on 4 vCPUs (AMD EPYC).", "Our DFT code, PBEsol+U search for the lowest filling of the orbitals, 3 runs (24 atoms, 8 k-points, spin-polarised, light settings): 7 to 24 s each on 4 vCPUs (AMD EPYC), summing to 38 s.", "Our DFT code, PBEsol+U relaxation, 2 runs (24 atoms, 60 k-points, spin-polarised): 18 s (5 steps) and 25 s (7 steps) on 16 vCPUs.", "Our DFT code, PBEsol+U single point with band energies, 2 runs (24 atoms, 120 k-points, spin-polarised): 21 s (bands at 36 k-points) and 42 s (bands at 202 k-points) on 16 vCPUs (AMD EPYC).", "Our DFT code, PBEsol+U DFPT permittivity and Born charges with their ground state (24 atoms, 64 k-points, 64-point k-mesh for the field's response in a reduced basis, spin-polarised): 6.6 min on 16 vCPUs (AMD EPYC).", "phono3py and FourPhonon, phonon Boltzmann transport with three-phonon scattering and randomly sampled four-phonon processes, after a fit of force constants to given forces (12 atoms, 810 three-phonon q-points): 5.3 min on 16 vCPUs (Intel Xeon).", "Together these used 22 vCPU-hours."]}}